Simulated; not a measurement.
{"formula": "Ni2Al", "space_group": "Pnma", "property": "electric field gradients and quadrupole couplings", "method": {"name": "r²SCAN", "program": "our DFT code", "known_error": "In our tests on 74 crystals, 83 quadrupole couplings of various elements lay typically 10% from the measured ones, and within 25% four times in five, though small ones can be far off."}, "notes": ["The gradients are for atoms at rest. Vzz is the tensor's principal value of largest size. A coupling is the size of eQVzz/h, for the isotope's tabulated quadrupole moment Q (Stone, IAEA, INDC(NDS)-0833, 2021). A site's number counts its element's sites in the structure's order."], "caution": "Some of these results are doubtful; see the notes after them.", "structure": {"cell": {"a": 4.934, "b": 3.729, "c": 7.319}, "sites": [["Ni", "4c", 0.0729, 0.25, 0.2361], ["Ni", "4c", 0.1532, 0.25, 0.573], ["Al", "4c", 0.1666, 0.25, 0.9024]], "relaxed_in": "r²SCAN", "starting_structure": "a calculated one from the Alexandria database"}, "values": {"sites": {"Ni1": {"Vzz_1e21_V_per_m2": -2.9, "asymmetry": 0.1, "isotope": "61Ni", "quadrupole_coupling_size_MHz": 11.4, "highest_NQR_line_MHz": 5.7}, "Ni2": {"Vzz_1e21_V_per_m2": 2.53, "asymmetry": 0.23, "isotope": "61Ni", "quadrupole_coupling_size_MHz": 9.89, "highest_NQR_line_MHz": 4.99}, "Al": {"Vzz_1e21_V_per_m2": 1.05, "asymmetry": 0.22, "Vzz_axis": "at 33° to its shortest bond (to Ni)", "isotope": "27Al", "quadrupole_coupling_size_MHz": 3.73, "highest_NQR_line_MHz": 1.11}}}, "ground_state": {"method": "r²SCAN", "program": "our DFT code", "energy_above_hull_meV_per_atom": 16, "magnetic_order": "none"}, "notes_on_the_results": {"notes": ["By Löwdin's projections, Al's p orbital along the axis of Vzz holds 0.80 electrons, and the two across it 0.87 each on average. These counts move charge from anions to cations, so they compare only between sites with like neighbours, and to about 0.03 electron. In our tests an imbalance of under 0.2 electron followed the gradient poorly.", "The gradient at Ni1 and Ni2 is less sure than the known error says. In our repeats of gradients over 0.3 × 10²¹ V/m² that passed our other checks, our DFT code's and VASP's sizes differed by over a quarter at 17 of 48 sites of Ni and 12 of 44 of Ir, against 4% of all others.", "At Ni1 and Ni2, a coarser mesh of k-points may change the gradient by up to a quarter, or by 0.04 × 10²¹ V/m² where it is small.", "The remaining notes are on the crystal's structure and ground state.", "The crystal lies 16 meV per atom above another structure of this formula, one built by analogy with a form of Pt₂Al, in space group Pmma."]}, "run_times": {"this_property": ["Our DFT code, r²SCAN single point with electric field gradients (12 atoms, 1,296 k-points): 19 s on 16 vCPUs (Intel Xeon).", "Our DFT code, r²SCAN single point with electric field gradients (12 atoms, 630 k-points): 45 s on 4 vCPUs (Intel Xeon).", "Our DFT code, r²SCAN single point (12 atoms, 630 k-points): 68 s on 4 vCPUs (Intel Xeon).", "Together these used 13 vCPU-minutes."]}}